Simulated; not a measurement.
{"material": "amorphous Si₅₅B₃₆Al₉ oxide", "family": "silicate glasses and oxynitrides", "design": {"base": "Si", "second": "B", "second_percent": 36, "third": "Al", "third_percent": 9, "fourth": null, "fourth_percent": 0, "nitrogen": 0}, "nominal_atomic_percent": {"Al": 3.24, "B": 12.97, "O": 63.96, "Si": 19.82}, "method": "One cell of this glass, which learned potentials quenched from the melt and DFT then relaxed. One cell's values scatter about the glass's. Springs kept the hot anions from pairing. So fast a quench leaves more disorder than a real glass has, and the composition may really crystallise or unmix. VASP then calculated the cells in r²SCAN+rVV10 at one k-point, without spin. A cell counts as relaxed if no force is over 0.15 eV/Å. A learned potential proposes how the ions follow a strain or a field, and directions in which it slides are pinned. That can leave one cell's modulus a fifth too high. The moduli are Voigt's averages, an upper bound. Neighbours are counted within 1.32 times the cation's usual distance to its three nearest anions, and their means are over the cations. The mean bond length averages each kind of bond's median. The formation energy is from the elements' crystals and molecules, whose runs had their own cutoff and k-meshes, with no correction. The electrons' responses are plain r²SCAN's. The spectrum is of independent electrons on a finer mesh, with the empty bands raised by HSE06's shift. Tauc's line is fitted where α is 30,000 to 200,000 per cm, and no gap is given where it ends well below the cells' lowest transitions. The index is at 633 nm, from ε∞ in a finite field, with that spectrum's dispersion.", "check_against_measurements": {"summary": "Against measurements on dense films and bulk glasses of oxides and oxynitrides, this method's mean error, and its root-mean-square error in a change, were: density 1% low and 5% (45 cases); Young's modulus 18% low and 21% (29 cases); index 1% high and 3% (34 cases); dielectric constant κ 3% low and 37% (76 cases); Tauc gap 13% low and 23% (31 cases, and 1 with no value). Over amorphous materials of all sorts, they were 1% high and 2% for 50 bond lengths, and 1% high and 13% for 53 coordination numbers. No formation energy or thermal conductivity was compared.", "properties": {"density": {"bar": "met", "least_change_taken_as_resolved": "12%"}, "Young's modulus": {"bar": "missed, with an error in a change of 21% (23% among films), against a bar of 11% and 64% for predicting no change", "least_change_taken_as_resolved": "26%"}, "refractive index": {"bar": "missed, with an error in a change of 4.1% among films, against a bar of 3.5% and 19% for predicting no change", "least_change_taken_as_resolved": "7%"}, "dielectric constant κ": {"bar": "missed, with an error in a change of 37% (45% among films), against a bar of 15% and 90% for predicting no change", "least_change_taken_as_resolved": "57%"}, "Tauc gap": {"bar": "missed, with an error in a change of 23%, against a bar of 9% and 39% for predicting no change", "least_change_taken_as_resolved": "26%"}, "mean bond length": {"bar": "missed, with an error in a change of 2.7% among films, against a bar of 2% and 22% for predicting no change", "least_change_taken_as_resolved": "4%"}, "mean coordination number": {"bar": "missed, with an error in a change of 13% (15% among films), against a bar of 10% and 69% for predicting no change", "least_change_taken_as_resolved": "17%"}}}, "atoms_in_the_cell": {"Al": 3, "B": 13, "O": 64, "Si": 20}, "density_g_per_cm3": 2.194, "mean_coordination": 3.667, "mean_bond_length_angstrom": 1.555, "formation_energy_ev_per_atom": -2.829, "static_dielectric_constant": 3.969, "refractive_index": 1.483, "tauc_gap_ev": 7.414, "electronic_dielectric_constant": 2.177, "hse06_gap_between_levels_at_gamma_ev": 6.469, "failures": ["It gave no elastic constants. They came out unstable, which this method's noise can cause."], "structure_from_the_learned_potential": {"cubic_cell_side_angstrom": 11.122, "positions_angstrom": {"Al": [[4.92, 5.371, 7.089], [5.732, 3.204, 2.655], [2.318, 8.074, 5.111]], "B": [[0.589, 5.983, 2.456], [11.102, 6.584, 8.343], [8.315, 4.679, 2.356], [0.883, 10.397, 1.471], [4.884, 4.874, 4.677], [9.844, 3.051, 6.724], [5.867, 9.531, 7.758], [2.319, 9.086, 11.083], [2.165, 6.424, 7.45], [0.821, 8.671, 9.422], [2.801, 7.014, 2.57], [4.614, 7.317, 4.393], [4.235, 2.782, 6.05]], "O": [[1.483, 7.008, 2.396], [8.064, 8.09, 9.247], [9.839, 8.227, 3.648], [3.699, 7.176, 1.592], [8.758, 3.12, 9.32], [4.911, 4.014, 5.808], [9.919, 6.012, 7.985], [3.399, 5.918, 7.533], [7.199, 0.027, 2.158], [1.403, 9.243, 0.967], [4.594, 10.722, 2.276], [10.962, 3.662, 10.537], [2.482, 1.563, 2.962], [1.315, 0.458, 0.945], [11.037, 7.864, 8.82], [0.578, 10.015, 9.48], [10.659, 1.25, 9.556], [9.234, 4.241, 1.408], [0.211, 2.662, 1.875], [3.514, 9.722, 11.072], [7.302, 3.897, 2.681], [5.695, 8.714, 0.989], [5.032, 2.74, 1.136], [6.083, 6.142, 1.095], [10.965, 5.832, 3.598], [7.784, 1.724, 0.208], [1.963, 8.254, 10.043], [4.146, 8.537, 5.183], [3.397, 11.031, 4.984], [4.778, 4.515, 3.438], [4.542, 2.091, 7.162], [4.251, 4.797, 10.9], [5.982, 6.482, 9.652], [5.917, 8.149, 7.67], [8.947, 4.059, 6.453], [5.949, 10.409, 4.462], [6.667, 10.191, 8.628], [5.012, 6.159, 5.276], [5.535, 7.538, 3.386], [1.154, 5.91, 8.234], [6.449, 2.039, 9.102], [9.147, 6.474, 5.473], [7.396, 6.077, 7.446], [5.682, 1.73, 3.596], [6.862, 4.184, 10.703], [11.065, 10.334, 2.461], [3.199, 6.954, 3.921], [9.82, 1.935, 5.93], [5.429, 4.27, 8.302], [2.46, 2.879, 0.665], [1.165, 9.078, 4.396], [9.244, 10.367, 8.517], [10.747, 3.159, 7.773], [8.16, 10.25, 10.886], [5.742, 0.004, 11.109], [1.818, 7.405, 6.57], [8.485, 5.945, 2.947], [0.165, 0.123, 7.214], [0.533, 5.212, 1.359], [5.034, 10.24, 6.946], [3.242, 2.514, 5.21], [10.154, 10.575, 4.894], [3.98, 2.497, 9.732], [1.032, 1.138, 5.02]], "Si": [[4.67, 10.116, 5.386], [7.436, 2.782, 10.152], [10.712, 11.01, 8.694], [6.914, 7.193, 8.562], [5.323, 7.37, 1.788], [7.258, 0.239, 0.545], [3.93, 3.209, 0.08], [8.882, 5.637, 6.826], [2.542, 1.224, 4.529], [10.334, 2.818, 9.316], [1.62, 1.891, 1.627], [10.834, 9.511, 3.85], [10.749, 3.913, 1.012], [9.573, 6.641, 3.913], [5.089, 2.726, 8.576], [4.821, 10.084, 0.799], [5.77, 5.363, 10.815], [8.047, 9.723, 9.361], [5.88, 0.226, 3.117], [10.818, 0.65, 5.762]]}}, "structure_relaxed_by_dft": {"cubic_cell_side_angstrom": 11.101, "positions_angstrom": {"Al": [[4.952, 5.367, 7.077], [5.703, 3.212, 2.645], [2.335, 8.098, 5.123]], "B": [[0.587, 5.941, 2.479], [11.07, 6.556, 8.309], [8.287, 4.671, 2.332], [0.892, 10.338, 1.453], [4.892, 4.886, 4.661], [9.798, 3.046, 6.698], [5.859, 9.548, 7.776], [2.354, 9.038, 11.057], [2.188, 6.413, 7.436], [0.847, 8.63, 9.4], [2.801, 7.012, 2.584], [4.628, 7.329, 4.4], [4.232, 2.788, 6.018]], "O": [[1.484, 6.963, 2.418], [8.036, 8.064, 9.26], [9.801, 8.21, 3.635], [3.699, 7.195, 1.604], [8.743, 3.11, 9.275], [4.925, 4.015, 5.785], [9.867, 6.003, 7.96], [3.416, 5.887, 7.519], [7.199, 0.065, 2.184], [1.438, 9.188, 0.969], [4.601, 10.685, 2.29], [10.939, 3.67, 10.497], [2.444, 1.53, 2.94], [1.308, 0.422, 0.91], [11.023, 7.824, 8.82], [0.615, 9.982, 9.45], [10.656, 1.253, 9.519], [9.207, 4.25, 1.375], [0.166, 2.606, 1.84], [3.538, 9.698, 11.048], [7.283, 3.876, 2.666], [5.722, 8.701, 0.98], [5.013, 2.732, 1.129], [6.06, 6.114, 1.095], [10.917, 5.812, 3.61], [7.794, 1.735, 0.201], [1.994, 8.208, 10.013], [4.161, 8.552, 5.192], [3.391, 11.028, 4.986], [4.763, 4.536, 3.419], [4.522, 2.084, 7.127], [4.217, 4.779, 10.874], [5.925, 6.474, 9.63], [5.902, 8.166, 7.671], [8.887, 4.049, 6.44], [5.955, 10.416, 4.485], [6.667, 10.188, 8.657], [5.033, 6.168, 5.273], [5.546, 7.546, 3.384], [1.136, 5.872, 8.155], [6.436, 2.017, 9.077], [9.084, 6.464, 5.456], [7.329, 6.068, 7.429], [5.633, 1.748, 3.6], [6.845, 4.18, 10.662], [11.045, 10.286, 2.436], [3.208, 6.973, 3.937], [9.771, 1.923, 5.913], [5.42, 4.245, 8.289], [2.433, 2.851, 0.651], [1.152, 9.059, 4.398], [9.248, 10.321, 8.534], [10.723, 3.166, 7.73], [8.161, 10.227, 10.909], [5.747, 0.028, 0.007], [1.874, 7.451, 6.603], [8.445, 5.944, 2.919], [0.151, 0.103, 7.184], [0.554, 5.146, 1.397], [5.03, 10.267, 6.966], [3.238, 2.535, 5.166], [10.118, 10.561, 4.863], [3.964, 2.47, 9.705], [1.023, 1.155, 5.021]], "Si": [[4.672, 10.13, 5.406], [7.424, 2.777, 10.115], [10.715, 10.977, 8.679], [6.875, 7.192, 8.563], [5.332, 7.364, 1.787], [7.264, 0.259, 0.568], [3.903, 3.187, 0.071], [8.823, 5.626, 6.81], [2.528, 1.234, 4.513], [10.324, 2.82, 9.272], [1.59, 1.855, 1.6], [10.804, 9.485, 3.834], [10.718, 3.888, 0.996], [9.526, 6.628, 3.901], [5.073, 2.702, 8.548], [4.837, 10.065, 0.802], [5.736, 5.343, 10.789], [8.044, 9.698, 9.382], [5.872, 0.243, 3.136], [10.781, 0.65, 5.741]]}}, "run_times": ["melt and quench on the learned potential PET-MAD-S 1.6 (with VASP's single points, to correct its pressure), 6 runs (97 to 100 atoms): 3,544 to 7,635 s each on 4 vCPUs (AMD EPYC, Intel Xeon).", "r²SCAN+rVV10 relaxation in VASP, 6 runs (97 to 100 atoms): 315 to 943 s each on 16 vCPUs (AMD EPYC).", "r²SCAN response to a field in VASP, 4 runs (97 to 100 atoms): 749 to 1,608 s each on 16 vCPUs (AMD EPYC, Intel Xeon).", "r²SCAN response to a field in VASP (again, by damped steps, as the Born charges had missed their sum rule), 3 runs (100 atoms): 1,914 to 2,230 s each on 16 vCPUs (AMD EPYC).", "r²SCAN+rVV10 force constants in VASP, 4 runs (97 to 100 atoms): 461 to 818 s each on 16 vCPUs (AMD EPYC, Intel Xeon).", "r²SCAN+rVV10 elastic constants in VASP, 5 runs (97 to 100 atoms): 682 to 1,309 s each on 16 vCPUs (AMD EPYC, Intel Xeon).", "HSE06 levels in VASP, 4 runs (97 to 100 atoms): 123 to 192 s each on 16 vCPUs (AMD EPYC, Intel Xeon).", "r²SCAN optical spectrum in VASP, 4 runs (97 to 100 atoms): 514 to 651 s each on 16 vCPUs (AMD EPYC).", "r²SCAN+rVV10 elastic constants in VASP, with no result: 923 s on 16 vCPUs (AMD EPYC)."]}